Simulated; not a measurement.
{"formula": "Zn2VO4(OH)", "space_group": "Pnma", "property": "band gap", "method": {"name": "HSE06, without phonons or spin–orbit coupling, but for the values that name the coupling", "program": "dft"}, "values": {"band_gap_eV": 4.36, "gap_type": "direct", "valence_top_at": "Γ", "conduction_bottom_at": "Γ", "least_direct_gap_eV": 4.36, "band_gap_with_spin_orbit_eV": 4.36}, "structure": {"cell": {"a": 14.601, "b": 6.002, "c": 8.857}, "sites": [["Zn", "4c", 0.0749, 0.25, 0.0872], ["Zn", "4c", 0.2907, 0.25, 0.1538], ["Zn", "8d", 0.1397, 0.5053, 0.3726], ["V", "4c", 0.0753, 0.25, 0.6869], ["V", "4c", 0.3398, 0.25, 0.5177], ["O", "4c", 0.0612, 0.25, 0.3156], ["O", "4c", 0.0998, 0.25, 0.8725], ["O", "4c", 0.2556, 0.25, 0.3721], ["O", "4c", 0.2775, 0.25, 0.9254], ["O", "4c", 0.4411, 0.25, 0.4349], ["O", "4c", 0.4597, 0.25, 0.8442], ["O", "8d", 0.1224, 0.0125, 0.6086], ["O", "8d", 0.1677, 0.5117, 0.1294], ["H", "4c", 0.2136, 0.25, 0.8911], ["H", "4c", 0.4986, 0.25, 0.148]], "relaxed_in": "r²SCAN", "starting_structure": "a calculated one from the Materials Project"}, "ground_state": {"method": "r²SCAN", "program": "dft", "energy_above_hull_meV_per_atom": 0, "band_gap_eV": 3.01, "magnetic_order": "none"}, "notes_on_the_results": {"notes": ["Spin–orbit coupling doesn't change the gap in r²SCAN on this structure, and so is taken not to change HSE06's."], "on_the_method": {"known_error": "In our tests on 35 oxides of early transition metals to which it gave over 4 eV, HSE06's gap was always wider than the measured one, mostly an edge of absorption, by 1.0 eV on average."}}, "run_times": {"this_property": ["HSE06 single point with band energies (72 atoms, 8 k-points, bands at 5 k-points): 60 s on 32 vCPUs (AMD EPYC).", "r²SCAN+SOC single point with band energies (72 atoms, 12 k-points, with a search for the band edges over many further k-points): 64 s on 16 vCPUs (AMD EPYC).", "Together these used 49 vCPU-minutes.", "Of these, the runs added for a study of the band edges with spin–orbit coupling (methods run: r²SCAN+SOC) used 17 vCPU-minutes.", "A calculation may also rest on runs that weren't added for it."]}}